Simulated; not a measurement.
{"formula": "CePO4", "space_group": "P2_1/c", "property": "surface energy and band edges", "of": {"face": "(0 0 1)", "termination": "O, with 2 O at 0.64 Å beneath it as cut"}, "method": {"name": "r²SCAN+U (U = 1 eV on Ce) on a slab, with HSE06 for the band edges that are marked so", "program": "dft", "known_error": "Magnets with a gap are untested, and on ten faces of other crystals ionisation energies were on average 0.8 eV too low in r²SCAN and 0.4 eV off in HSE06, and up to 1.7 and 1.1 too low. No slab in those tests had a U."}, "notes": ["The slab was started in the crystal's magnetic order, and no other was tried at the face.", "The band edges are the crystal's own, and leave out the face's states in the gap.", "The moments are sizes, for each element's outermost atoms, however deep those lie. Each is within a sphere whose radius is about 0.4 of its atom's shortest bond, so a change in that bond at the face changes the value by that alone.", "The cut breaks 13.1 Ce–O (2.45 to 2.67 Å) bonds per nm², for the two new faces together.", "The slab is bare and stoichiometric. A learned potential (PET-OMat) chose its cut and starting positions, from which r²SCAN+U relaxed it, with its middle held. A reconstruction may have been missed.", "The remaining notes are on the crystal's structure and ground state.", "In our tests on UO₂, CeO₂ and CeF₃, the gap in r²SCAN+U was about 1 to 3 eV too narrow (against the measured gaps in Chen and Kaltsoyannis, J. Phys. Chem. C 126, 11426, 2022; Lukens et al., Chemical Science, 2023; and Itoh et al., Journal of Luminescence, 2009).", "r²SCAN+U can choose the wrong magnetic order, or give one to a crystal that really has none."], "caution": "Some of these results are doubtful; see the notes after them.", "structure": {"cell": {"a": 6.478, "b": 7.049, "c": 8.223, "beta": 126.26}, "sites": [["Ce", "4e", 0.1841, 0.1594, 0.2846], ["P", "4e", 0.3069, 0.6632, 0.1946], ["O", "4e", 0.1158, 0.6691, 0.6174], ["O", "4e", 0.1926, 0.5065, 0.2495], ["O", "4e", 0.3318, 0.6058, 0.0261], ["O", "4e", 0.4186, 0.2141, 0.1284]], "relaxed_in": "r²SCAN+U (U = 1 eV on Ce)", "starting_structure": "a measured one from the Crystallography Open Database", "slab": {"atoms": 72, "thickness_A": 19.9, "surface_cell": {"a": 6.48, "b": 7.05, "gamma": 90.0}}}, "values": {"surface_energy_J_per_m2": 0.71, "ionisation_energy_eV": 5.43, "electron_affinity_eV": 3.5, "ionisation_energy_hse06_eV": 6.74, "electron_affinity_hse06_eV": 2.1, "gap_at_face_eV": 1.83, "filled_surface_states_above_valence_top_eV": 0.1, "tensile_surface_stress_averaged_over_directions_N_per_m": 1.9, "outer_atoms_move_out_from_slab_middle_A": {"O": -0.03}, "moment_within_spheres_of_topmost_atoms_μB": {"Ce": 0.95}, "their_moment_within_spheres_in_the_crystal_μB": {"Ce": 0.95}}, "ground_state": {"method": "r²SCAN+U", "program": "dft", "energy_above_hull_meV_per_atom": 0, "magnetic_order": "ferromagnetic", "kind_of_order_is_decided_in_this_method": false}, "notes_on_the_results": {"notes": ["In HSE06 the crystal and the slab may have their open shells in different states, so its band edges are less sure.", "In the slab's middle, the orbitals that have a U started from the crystal's own filling. Near its faces they went on from a thinner slab's, which had started from that too. The free atoms were slightly shaken. Some or all of the outer Ce ions ended in another filling than the crystal's. The outer ions' other fillings weren't searched, and one may lie lower.", "The remaining notes are on the crystal's structure and ground state.", "One compound that might be among its lowest competing phases, Ce₁₆O₂₇ (from the Materials Project, space group P1, with 86 atoms in its primitive cell), went uncalculated, so the energy above the hull may be too low.", "The magnetic order is undecided, since the lowest states are too close to rank with confidence.", "The gap depends on the order: in r²SCAN+U and on the same k-points, another state, with opposed spins and no net moment, has a gap that is 0.07 eV wider."]}, "run_times": {"this_property": ["The learned potential PET-OMat, first guess at the structure, which DFT may not use (24 atoms): 11 s on 4 vCPUs (AMD EPYC).", "The learned potential PET-OMat, screening and relaxations of candidate slabs, 4 runs: from 2.3 min (at most 96 atoms, 1 face) to 12 min (at most 96 atoms, 13 faces) on 16 vCPUs, summing to 22 min.", "r²SCAN+U relaxation in a fixed cell, with its SCF unconverged, 2 runs (spin-polarised, cell with vacuum): 5.0 min (48 atoms, 9 k-points) and 35 min (72 atoms, 6 k-points) on 16 vCPUs.", "r²SCAN+U relaxation in a fixed cell, 2 runs (spin-polarised, cell with vacuum): 60 min (48 atoms, 9 k-points, 9 steps) and 64 min (72 atoms, 6 k-points, 5 steps) on 32 vCPUs (Intel Xeon).", "r²SCAN+U relaxation in a fixed cell, 5 runs (spin-polarised): from 2.6 min (24 atoms, 48 k-points, 5 steps) to 21 min (72 atoms, 9 k-points, cell with vacuum, 7 steps) on 16 vCPUs, summing to 53 min.", "r²SCAN+U single point, 8 runs (spin-polarised): from 41 s (24 atoms, 48 k-points) to 15 min (72 atoms, 12 k-points, cell with vacuum) on 16 vCPUs, summing to 30 min.", "r²SCAN+U single point with band energies (72 atoms, 12 k-points, bands at 20 k-points, spin-polarised, cell with vacuum): 13 min on 32 vCPUs (Intel Xeon).", "r²SCAN+U single point with band energies (24 atoms, 24 k-points, bands at 1 k-point, spin-polarised): 95 s on 4 vCPUs (Intel Xeon).", "HSE06 single point with band energies (24 atoms, 24 k-points, bands at 2 k-points, spin-polarised): 13 min on 16 vCPUs (Intel Xeon).", "HSE06 single point, with its SCF unconverged (48 atoms, 4 k-points, spin-polarised, cell with vacuum): 14 min on 16 vCPUs (Intel Xeon).", "HSE06 single point (48 atoms, 4 k-points, spin-polarised, cell with vacuum): 56 min on 16 vCPUs (AMD EPYC).", "Together these used 134 vCPU-hours.", "These runs were for 3 cuts of its faces together."]}}